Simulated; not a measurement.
{"formula": "Cu2MoO4", "space_group": "Fddd", "property": "surface energy and band edges", "of": {"face": "(1 1 0)", "termination": "O, with Cu2MoO2 at 1.41 Å beneath it as cut"}, "method": {"name": "r²SCAN on a slab, with HSE06 for the band edges that are marked so", "program": "dft", "known_error": "In our tests on ten faces, ionisation energies were on average 0.4 eV off in HSE06 and 0.8 in r²SCAN, and up to 1.1 and 1.7 too low (MgO), and seven faces' affinities 0.3 and 0.4 eV off on average, and up to 0.9 and 1.2; the surface energy is untested."}, "notes": ["The band edges are the crystal's own, and leave out the face's states in the gap.", "The cut breaks 6.3 Cu–O (1.81 Å) bonds per nm², for the two new faces together.", "The slab is bare and stoichiometric. A learned potential (PET-OMat) chose its cut and starting positions, from which r²SCAN relaxed it, with its middle held. A reconstruction may have been missed.", "The remaining notes are on the crystal's structure and ground state.", "r²SCAN binds monovalent Cu in oxides too weakly against divalent Cu and the metal, by about 0.1 eV for each Cu atom in our test against measurement. So it makes Cu₂O unstable against CuO and Cu, though the real one is stable.", "r²SCAN puts Cu's and Ag's filled d levels too high, so such a compound's gap is typically 0.8 to 1.5 eV too narrow, and can close."], "caution": "Some of these results are doubtful; see the notes after them.", "structure": {"origin_choice": 2, "cell": {"a": 8.917, "b": 9.26, "c": 9.949}, "sites": [["Cu", "16g", 0.125, 0.125, 0.4927], ["Mo", "8a", 0.125, 0.125, 0.125], ["O", "32h", -0.0133, 0.267, 0.4833]], "relaxed_in": "r²SCAN", "starting_structure": "a calculated one from the Open Quantum Materials Database", "slab": {"atoms": 84, "thickness_A": 19.3, "surface_cell": {"a": 6.43, "b": 9.95, "gamma": 90.0}}}, "values": {"surface_energy_J_per_m2": 0.27, "ionisation_energy_eV": 5.85, "electron_affinity_eV": 4.26, "ionisation_energy_hse06_eV": 6.59, "electron_affinity_hse06_eV": 4.05, "gap_at_face_eV": 1.46, "filled_surface_states_above_valence_top_eV": 0.13, "tensile_surface_stress_averaged_over_directions_N_per_m": -0.1, "outer_atoms_move_out_from_slab_middle_A": {"O": -0.22}}, "ground_state": {"method": "r²SCAN", "program": "dft", "energy_above_hull_meV_per_atom": 52, "magnetic_order": "none"}, "notes_on_the_results": {"notes": ["Relaxing forms new Cu–O bonds of 1.84 Å in place of severed ones.", "It moves Cu atoms by up to 1.6 Å, so the values are of a face that has rearranged, and may no longer end as it was cut.", "The surface stress isn't converged with thickness: a thinner slab gives -0.4 N/m.", "The remaining notes are on the crystal's structure and ground state.", "The crystal's relaxation moved far from the starting structure."]}, "run_times": {"this_property": ["The learned potential PET-OMat, first guess at the structure, which DFT may not use (14 atoms): 10 s on 4 vCPUs (AMD EPYC).", "The learned potential PET-OMat, screening and relaxations of candidate slabs, 3 runs (at most 128 atoms): from 2.0 min (1 face) to 12 min (12 faces) on 16 vCPUs, summing to 17 min.", "r²SCAN relaxation in a fixed cell (42 atoms, 9 k-points, cell with vacuum, 4 steps): 28 s on 4 vCPUs (AMD EPYC 9R45).", "r²SCAN single point, 3 runs: from 11 s (14 atoms, 96 k-points) to 56 s (42 atoms, 16 k-points, cell with vacuum) on 4 vCPUs, summing to 79 s.", "r²SCAN relaxation in a fixed cell, 5 runs (cell with vacuum): from 16 s (28 atoms, 9 k-points, 6 steps) to 97 s (84 atoms, 6 k-points, 7 steps) on 16 vCPUs (Intel Xeon), summing to 3.5 min.", "r²SCAN single point, 5 runs (cell with vacuum): from 18 s (28 atoms, 12 k-points) to 63 s (84 atoms, 12 k-points) on 16 vCPUs (Intel Xeon), summing to 2.8 min.", "r²SCAN single point, 4 runs: from 19 s (14 atoms, 60 k-points) to 65 s (56 atoms, 4 k-points, cell with vacuum) on 4 vCPUs (Intel Xeon), summing to 2.5 min.", "r²SCAN single point with band energies, 3 runs (cell with vacuum): from 68 s (42 atoms, 12 k-points, bands at 20 k-points) to 3.1 min (84 atoms, 12 k-points, bands at 14 k-points) on 16 vCPUs (Intel Xeon), summing to 6.2 min.", "r²SCAN single point with band energies, 2 runs (14 atoms, bands at 1 k-point): 10 s (45 k-points) and 13 s (4×4×4 k-mesh) on 4 vCPUs (Intel Xeon).", "HSE06 single point with band energies (14 atoms, 4×4×4 k-mesh, bands at 2 k-points): 34 s on 16 vCPUs (AMD EPYC).", "HSE06 single point, 3 runs (4 k-points, cell with vacuum): from 56 s (28 atoms) to 2.0 min (56 atoms) on 16 vCPUs (Intel Xeon), summing to 4.2 min.", "Together these used 9.6 vCPU-hours.", "These runs were for 3 cuts of its faces together."]}}